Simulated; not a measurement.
{"formula": "Y(IO3)3", "space_group": "P2_1/c", "property": "orbital make-up of the electronic states", "method": {"name": "r²SCAN, with Löwdin's projections of the states", "program": "our DFT code", "known_error": "In our tests on 61 crystals, our DFT code and VASP agreed within 0.05 eV on a centre and 1 point on a share nine times in ten, but another choice of orbitals often changes a share by 10 to 60% of itself, and typically moves a centre by 0.1 eV, or by 0.3 for an early metal's d and 0.7 for a metal's p."}, "notes": ["Our DFT code projects the states on free atoms' orbitals, made orthogonal by Löwdin's method, and our own script averages over energy, so counts and shares are approximate.", "A shell's centre is the mean energy of the middle 80% of its filled states, over all its element's atoms, and its marks are the means around their 10% and 90% points. Its count includes its share of the bonds, so a formally empty shell has one too.", "What a shell has below the lowest energy that is counted, as in the 2s bands of N, O and F, is left out, so its count can be short.", "Energies are from the valence-band top, and states are counted down to −12 eV. A shell may have gaps between its marks, so its centre is a mean and needn't be a level. Weight in a distant band can pull a mark far out, and the centre too.", "The shares of the highest filled and the lowest empty state are means over any states that are degenerate with them. Those within 0.3 eV can differ, since a flatter band nearby can outweigh that state.", "The rest of the states lies in shells that aren't named, such as most elements' outer s, or in no orbital, as between the atoms. Most metals' empty p shells aren't projected on, so their neighbours' counts and shares take in part of that weight.", "The d shell of Y is wide enough to take in part of the neighbours' states, so its weight in the filled states can be too high.", "These states are calculated without spin–orbit coupling, which would split I 5p.", "The remaining notes are on the crystal's structure and ground state.", "The gap in r²SCAN is typically 20 to 30% too narrow, by our tests."], "values": {"filled_shells": {"Y 4d": {"electrons_per_atom": 1.1, "centre_eV": -3.25, "lower_mark_eV": -6.7, "upper_mark_eV": -1.0}, "I 5p": {"electrons_per_atom": 2.2, "centre_eV": -4.89, "lower_mark_eV": -6.7, "upper_mark_eV": -2.3}, "O 2p": {"electrons_per_atom": 4.9, "centre_eV": -2.13, "lower_mark_eV": -5.3, "upper_mark_eV": -0.5}}, "shares_within_0.3_eV_of_the_valence_band_top_percent": {"O 2p": 88, "I 5p": 4, "the rest": 8}, "shares_within_0.3_eV_of_the_conduction_band_bottom_percent": {"I 5p": 52, "O 2p": 27, "Y 4d": 5, "the rest": 16}, "shares_of_the_highest_filled_state_percent": {"O 2p": 80, "I 5p": 8, "Y 4d": 1, "the rest": 12}, "shares_of_the_lowest_empty_state_percent": {"I 5p": 53, "O 2p": 25, "Y 4d": 5, "the rest": 17}}, "structure": {"cell": {"a": 7.081, "b": 8.549, "c": 13.372, "beta": 99.4}, "sites": [["Y", "4e", 0.1702, 0.243, 0.1453], ["I", "4e", 0.164, 0.7048, 0.1106], ["I", "4e", 0.2686, 0.0239, 0.8893], ["I", "4e", 0.3304, 0.5441, 0.8561], ["O", "4e", 0.0209, 0.5272, 0.3889], ["O", "4e", 0.0316, 0.1672, 0.4913], ["O", "4e", 0.1509, 0.696, 0.8232], ["O", "4e", 0.1491, 0.5249, 0.1809], ["O", "4e", 0.2226, 0.211, 0.8237], ["O", "4e", 0.3225, 0.0831, 0.02], ["O", "4e", 0.3382, 0.0311, 0.23], ["O", "4e", 0.3659, 0.6637, 0.0476], ["O", "4e", 0.4672, 0.1711, 0.639]], "relaxed_in": "r²SCAN", "starting_structure": "a calculated one from the Materials Project"}, "ground_state": {"method": "r²SCAN", "program": "our DFT code", "energy_above_hull_meV_per_atom": 0, "magnetic_order": "none"}, "run_times": {"this_property": ["Our DFT code, r²SCAN single point with density of states (52 atoms, 36 k-points, 280-point k-mesh for the density of states): 6.2 min on 16 vCPUs (Intel Xeon)."]}}